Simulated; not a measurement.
{"formula": "Cs6SrBr8", "space_group": "R-3", "property": "band gap", "method": {"name": "HSE06, without phonons or spin–orbit coupling, but for the values that name the coupling", "program": "dft"}, "notes": ["The change that spin–orbit coupling makes to the gap is from HSE06 made self-consistent with it.", "Coordinates of k are in the reciprocal axes of the conventional cell."], "values": {"band_gap_eV": 5.38, "gap_type": "indirect", "valence_top_at": "zone-boundary point k = (0, 0, 1.5)", "conduction_bottom_at": "Γ", "least_direct_gap_eV": 5.42, "least_direct_gap_at": "Γ", "band_gap_with_spin_orbit_eV": 5.2, "least_direct_gap_with_spin_orbit_eV": 5.24}, "structure": {"cell": {"a": 10.385, "c": 20.819}, "sites": [["Cs", "18f", 0.0168, 0.409, 0.9181], ["Sr", "3a", 0, 0, 0], ["Br", "6c", 0, 0, 0.344], ["Br", "18f", 0.0079, 0.247, 0.0817]], "relaxed_in": "r²SCAN+rVV10", "starting_structure": "a calculated one from the Alexandria database"}, "ground_state": {"method": "r²SCAN+rVV10", "program": "dft", "energy_above_hull_meV_per_atom": 35, "band_gap_eV": 4.7, "magnetic_order": "none"}, "notes_on_the_results": {"on_the_method": {"known_error": "In our tests on ten ionic halides to which it gave 4 to 6 eV, HSE06 was 1.1 to 2.6 eV narrower than the measured band gap."}}, "run_times": {"this_property": ["HSE06 single point (15 atoms, 2×2×2 k-mesh): 7 s on 16 vCPUs (AMD EPYC).", "r²SCAN+SOC single point with band energies (15 atoms, 16 k-points, with a search for the band edges over many further k-points): 13 s on 16 vCPUs (Intel Xeon).", "HSE06 single point with band energies (15 atoms, 9 k-points, bands at 3 k-points): 10 s on 16 vCPUs (AMD EPYC).", "HSE06+SOC single point with band energies (15 atoms, 9 k-points, bands at 1 k-point): 85 s on 32 vCPUs (Intel Xeon).", "r²SCAN single point, 2 runs (15 atoms): 20 s (3×3×3 k-mesh) and 23 s (4×4×4 k-mesh) on 4 vCPUs (Intel Xeon).", "r²SCAN single point with band energies (15 atoms, 3×3×3 k-mesh, bands at 28 k-points): 9 s on 16 vCPUs (AMD EPYC).", "r²SCAN single point with band energies (15 atoms, 3×3×3 k-mesh, bands at 13 k-points): 23 s on 4 vCPUs (Intel Xeon).", "Together these used 60 vCPU-minutes."]}}